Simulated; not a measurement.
{"formula": "Cu2InSeS2", "space_group": "Cc", "property": "surface energy and work function", "of": {"face": "(0 0 1)", "terminations": ["half a plane of Cu, with 2 S at 2.25 Å beneath it as cut", "half a plane of Cu, with In at 0.13 Å beneath it as cut"]}, "method": {"name": "r²SCAN on a slab", "program": "dft", "known_error": "In our r²SCAN tests, work functions were 0.2 eV too low on average and up to 0.7 (37 faces of 16 crystals), and five elements' mean surface energies within 21% of measurement; compounds' are untested."}, "notes": ["The surface stress is rough: in our test on one face of a metal, it went from 0.8 to 1.9 N/m with the mesh and the thickness.", "The cut leaves half of one plane on each side, and a face that ends in a whole plane can have very different values.", "The cut breaks 7.6 Cu–S (2.27 to 2.28 Å), 2.5 Cu–Se (2.46 Å) and 2.5 In–Se (2.60 Å) bonds per nm², for the two new faces together.", "The slab's two sides differ, so its energy and stress are their means, and any pair of numbers is in the order of the terminations.", "The slab is bare and stoichiometric. A learned potential (PET-OMat) chose its cut and starting positions, from which r²SCAN relaxed it, with its middle held. A reconstruction may have been missed, and no other thickness was tried."], "caution": "Some of these results are doubtful; see the notes after them.", "values": {"mean_surface_energy_J_per_m2": 0.66, "work_function_eV": [5.43, 5.06], "mean_tensile_surface_stress_averaged_over_directions_N_per_m": 0.2, "outer_atoms_move_out_from_slab_middle_A": [{"Cu": -1.68}, {"Cu": -0.75}]}, "structure": {"cell": {"a": 6.768, "b": 11.642, "c": 6.7, "beta": 109.25}, "sites": [["Cu", "4a", 0, 0.08, 0], ["Cu", "4a", 0.0382, 0.2371, 0.504], ["In", "4a", 0.0371, 0.4038, 0.0251], ["Se", "4a", 0.3832, 0.0958, 0.115], ["S", "4a", 0.3897, 0.2669, 0.6448], ["S", "4a", 0.4232, 0.417, 0.1442]], "relaxed_in": "r²SCAN", "starting_structure": "a calculated one from the Open Quantum Materials Database", "slab": {"atoms": 24, "thickness_A": 12.7, "surface_cell": {"a": 6.73, "b": 6.73, "gamma": 119.7}}}, "ground_state": {"method": "r²SCAN", "program": "dft", "energy_above_hull_meV_per_atom": 5, "magnetic_order": "none"}, "notes_on_the_results": {"notes": ["Relaxing forms new Cu–S bonds of 2.20 Å in place of severed ones.", "It moves Cu atoms by up to 2.7 Å, so the values are of a face that has rearranged, and may no longer end as it was cut.", "Another cut of this face gives 0.58 J/m², as the mean of its two sides."]}, "run_times": {"this_property": ["The learned potential PET-OMat, first guess at the structure, which DFT may not use (12 atoms): 12 s on 4 vCPUs (Intel Xeon).", "The learned potential PET-OMat, screening and relaxations of candidate slabs, 3 runs (at most 112 atoms): from 71 s (1 face) to 6.8 min (14 faces) on 16 vCPUs (AMD EPYC), summing to 9.8 min.", "r²SCAN relaxation in a fixed cell, 6 runs (cell with vacuum): from 38 s (24 atoms, 36 k-points, 5 steps) to 2.5 min (48 atoms, 20 k-points, 9 steps) on 16 vCPUs (AMD EPYC), summing to 6.2 min.", "r²SCAN single point, 10 runs: from 30 s (12 atoms, 891 k-points) to 5.0 min (48 atoms, 42 k-points, cell with vacuum) on 16 vCPUs, summing to 16 min.", "Together these used 8.5 vCPU-hours.", "These runs were for 6 cuts of its faces together."]}}